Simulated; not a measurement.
{"formula": "Li2CuRhF8", "space_group": "Cmmm", "property": "Bader charges", "method": {"name": "r²SCAN+U (U = 3 eV on Cu), with Bader's analysis of the density", "program": "our DFT code", "known_error": "In our tests on over 100 crystals, our DFT code's and VASP's mean charges of an element differed by 0.01 e in the median, and by about 0.3 e at most, in perchlorates, where our DFT code's match a calculation with all the electrons."}, "notes": ["Sites are numbered by element in the order of the structure's list, and are given only where an element's atoms differ by 0.05 e or more.", "A Bader charge is not an oxidation state: in a salt it's usually smaller, and in an alloy it also counts how the atoms share the space.", "Our own script averages the atoms' charges, and gives any maximum of the density on a bond between two like atoms of a non-metal or metalloid to those atoms.", "The remaining notes are on the crystal's structure and ground state.", "r²SCAN+U can choose the wrong magnetic order, or give one to a crystal that really has none.", "Where Cu is beyond divalent, the gap and the moments can be false: r²SCAN with a U gave both to LaCuO₃, whose films are paramagnetic metals (Wang et al., arXiv:2504.07369, 2025)."], "caution": "The crystal's structure or ground state is in some doubt; see the notes after the results.", "values": {"mean_charges_e": {"Li": 0.93, "Cu": 1.45, "Rh": 2.03, "F": -0.67}, "charges_of_unlike_sites_e": {"F1": -0.78, "F2": -0.61, "F3": -0.64}, "mean_basin_volumes_Å3": {"Li": 3.0, "Cu": 9.3, "Rh": 10.4, "F": 13.3}}, "structure": {"cell": {"a": 6.306, "b": 6.634, "c": 6.307}, "sites": [["Li", "4k", 0, 0, 0.2283], ["Cu", "2b", 0.5, 0, 0], ["Rh", "2c", 0.5, 0, 0.5], ["F", "4g", 0.2067, 0, 0], ["F", "4h", 0.2009, 0, 0.5], ["F", "8n", 0, 0.3058, 0.2715]], "relaxed_in": "r²SCAN+U (U = 3 eV on Cu)", "starting_structure": "a calculated one from the Alexandria database"}, "ground_state": {"method": "r²SCAN+U", "program": "our DFT code", "energy_above_hull_meV_per_atom": 22, "magnetic_order": "antiferromagnetic", "kind_of_order_is_decided_in_this_method": false}, "notes_on_the_results": {"notes": ["The remaining notes are on the crystal's structure and ground state.", "The magnetic order is undecided, since the lowest states are too close to rank with confidence.", "The gap depends on the order: in r²SCAN+U and on the same k-points, another state, with a net moment of 2.0 μB per formula unit, has a gap that is 0.08 eV narrower.", "The crystal has moments on Rh, which has no U, and in our tests on such compounds the gap in r²SCAN+U was typically a third of HSE06's.", "The ground state leaves out spin–orbit coupling, which is strong on Rh, and can change or remove the moments, and with them the order and any gap."]}, "run_times": {"this_property": ["Our DFT code, r²SCAN+U single point with Bader charges (24 atoms, 144 k-points, spin-polarised): 31 s on 16 vCPUs (Intel Xeon)."]}}